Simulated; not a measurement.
{"formula": "SrCu5Ga2", "space_group": "Immm", "property": "electric field gradients and quadrupole couplings", "method": {"name": "r²SCAN", "program": "dft", "known_error": "In our tests on 74 crystals, 83 quadrupole couplings of various elements lay typically 10% from the measured ones, and within 25% four times in five, though small ones can be far off."}, "notes": ["The gradients are for atoms at rest. Vzz is the tensor's principal value of largest size. A coupling is the size of eQVzz/h, for the isotope's tabulated quadrupole moment Q (Stone, IAEA, INDC(NDS)-0833, 2021). A site's number counts its element's sites in the structure's order."], "caution": "Some of these results are doubtful; see the notes after them.", "structure": {"cell": {"a": 3.934, "b": 6.747, "c": 9.783}, "sites": [["Sr", "2a", 0, 0, 0], ["Cu", "2d", 0.5, 0, 0.5], ["Cu", "8l", 0, 0.1784, 0.3663], ["Ga", "4j", 0.5, 0, 0.2537]], "relaxed_in": "r²SCAN", "starting_structure": "a calculated one from the Alexandria database"}, "values": {"sites": {"Sr": {"Vzz_1e21_V_per_m2": -4.26, "asymmetry": 0.07, "isotope": "87Sr", "quadrupole_coupling_size_MHz": 31.5, "highest_NQR_line_MHz": 5.24}, "Cu1": {"Vzz_1e21_V_per_m2": 2.84, "asymmetry": 0.43, "Vzz_axis": "along b", "isotope": "63Cu", "quadrupole_coupling_size_MHz": 15.1, "highest_NQR_line_MHz": 7.79}, "Cu2": {"Vzz_1e21_V_per_m2": -2.19, "asymmetry": 0.26, "Vzz_axis": "towards a neighbouring Cu", "isotope": "63Cu", "quadrupole_coupling_size_MHz": 11.6, "highest_NQR_line_MHz": 5.88}, "Ga": {"Vzz_1e21_V_per_m2": -6.23, "asymmetry": 0.43, "isotope": "69Ga", "quadrupole_coupling_size_MHz": 25.8, "highest_NQR_line_MHz": 13.3}}}, "ground_state": {"method": "r²SCAN", "program": "dft", "energy_above_hull_meV_per_atom": 128, "magnetic_order": "none"}, "notes_on_the_results": {"notes": ["By Löwdin's projections, Cu1's d orbitals hold 9.75 electrons, and dxy + dx²−y² − (dxz + dyz)/2 − dz² is −0.05, with z along the axis of Vzz; Cu2's d orbitals hold 9.75 electrons, and dxy + dx²−y² − (dxz + dyz)/2 − dz² is +0.03, with z along the axis of Vzz. These counts move charge from anions to cations, so they compare only between sites with like neighbours, and to about 0.03 electron. A positive imbalance makes Vzz more positive, but uneven p orbitals, which aren't counted, often outweigh it.", "At Sr and Ga, a coarser mesh of k-points may change the gradient by up to a quarter, or by 0.04 × 10²¹ V/m² where it is small."]}, "run_times": {"this_property": ["r²SCAN single point with electric field gradients, 2 runs (8 atoms): 11 s (1,536 k-points) and 22 s (3,600 k-points) on 16 vCPUs (AMD EPYC).", "r²SCAN single point (8 atoms, 675 k-points): 54 s on 4 vCPUs (Intel Xeon).", "Together these used 12 vCPU-minutes."]}}